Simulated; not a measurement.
{"formula": "CsU2O6", "space_group": "Imma", "property": "altermagnetism and spin splitting", "method": {"name": "r²SCAN+U (U = 1 eV on uranium)", "program": "dft", "known_error": "Its classing of a given order agreed with a second analysis for all 137 antiferromagnets in our tests, and r²SCAN overstated the largest splitting by 40% in the one metal that we set against photoemission (Yang et al., arXiv:2405.12575)."}, "notes": ["These values belong to the calculated collinear order, which may well not be the real one, and another order would have others.", "A mean splitting is over a k-mesh with points where symmetry allows no splitting, which in our tests made it typically 5% too low, and can hide most of a small one.", "The remaining notes are on the crystal's structure and ground state.", "The moments on uranium are the spins alone, without the orbital moment, which opposes the spin and is usually as large or larger. The real moments on uranium, and their order, may be quite different, or they may vanish.", "In our tests on UO₂, CeO₂ and CeF₃, the gap in r²SCAN+U was about 1 to 3 eV too narrow (against the measured gaps in Chen and Kaltsoyannis, J. Phys. Chem. C 126, 11426, 2022; Lukens et al., Chemical Science, 2023; and Itoh et al., Journal of Luminescence, 2009).", "With spin–orbit coupling a gap in r²SCAN+U is usually too narrow, so it needn't be nearer the real one than the gap without.", "r²SCAN+U can choose the wrong magnetic order, or give one to a crystal that really has none.", "With a U, an order of the f orbitals can distort a crystal far more than it really does."], "values": {"is_altermagnet": true, "largest_spin_moment_within_a_sphere_μB": 0.9, "wave_type": "d", "mean_splitting_in_the_top_1_eV_of_filled_states_eV": 0.001, "mean_splitting_in_the_bottom_1_eV_of_empty_states_eV": 0.012, "largest_splitting_in_those_filled_states_eV": 0.006, "is_clearly_below_other_sorts_of_order": false, "best_other_order_less_best_altermagnet_meV_per_magnetic_atom": 0.0}, "structure": {"cell": {"a": 7.88, "b": 7.985, "c": 11.211}, "sites": [["Cs", "4e", 0, 0.25, 0.6226], ["U", "4a", 0, 0, 0], ["U", "4c", 0.25, 0.25, 0.25], ["O", "4e", 0, 0.25, 0.318], ["O", "4e", 0, 0.25, 0.9383], ["O", "16j", 0.1863, 0.0556, 0.1228]], "relaxed_in": "r²SCAN+U (U = 1 eV on uranium)", "starting_structure": "a calculated one from the Materials Project"}, "ground_state": {"method": "r²SCAN+U", "program": "dft", "energy_above_hull_meV_per_atom": 0, "magnetic_order": "antiferromagnetic"}, "notes_on_the_results": {"notes": ["In the calculated order, spins are opposed in all of the U2–U2 pairs at 3.94 Å. An element's sites are numbered as they come in the structure. The real crystal's pattern can be another.", "It is an altermagnet, of d-wave type. No translation or inversion takes one spin's atoms to the other's, but a twofold rotation does. So the two spins' bands are split, with a sign that changes across two surfaces through Γ. Of the orders that were searched, the best that isn't an altermagnet lies within 0.5 meV per magnetic atom of it, which is too close to rank. That compares the best order of each sort on the structure and k-points of the search's rougher runs, and so leaves out what each gains by relaxing. An order that alternates from cell to cell is no altermagnet. For each of the 4 distinct ways to double the cell, the one that is most like this order was also run, with no atom moved from this order's own relaxed structure. The lowest of those, which alternates across the (011) planes, lies within 0.5 meV per magnetic atom of it, which is too close to rank. The energy that is given for the best other order counts the lowest of the doubled cells too.", "The splittings leave out spin–orbit coupling, and are between each band and the same band of the other spin at its k-point. The largest splitting found in the top 1 eV of the filled states is 0.006 eV, between −0.01 and 0.00 eV from the valence top, at a point near k = (0.4, 0, 0.4). Bands are paired in order of energy, which understates a splitting where they cross. Here k is in the reciprocal axes of the conventional cell.", "Its class and wave type belong to the distorted crystal, and can be others in space group Fd-3m, with which the relaxation began.", "The remaining notes are on the crystal's structure and ground state.", "The crystal's relaxation began in space group Fd-3m with 18 atoms in the primitive cell, and didn't keep that symmetry."]}, "run_times": {"this_property": ["r²SCAN+U single point, 5 runs (spin-polarised): from 36 s (18 atoms, 4×4×4 k-mesh) to 2.0 min (36 atoms, 32 k-points) on 16 vCPUs (AMD EPYC), summing to 6.2 min."]}}